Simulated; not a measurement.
{"material": "amorphous Al₅₄Hf₃₂Mg₁₄ oxide", "family": "amorphous high-κ oxides", "design": {"base": "Al", "second": "Hf", "second_percent": 32, "third": "Mg", "third_percent": 14, "fourth": null, "fourth_percent": 0, "nitrogen": 0}, "nominal_atomic_percent": {"Al": 20.85, "Hf": 12.36, "Mg": 5.41, "O": 61.39}, "method": "One cell of this glass, which learned potentials quenched from the melt and DFT then relaxed. One cell's values scatter about the glass's. Springs kept the hot anions from pairing. So fast a quench leaves more disorder than a real glass has, and the composition may really crystallise or unmix. VASP then calculated the cells in r²SCAN+rVV10 at one k-point, without spin. A cell counts as relaxed if no force is over 0.15 eV/Å. A learned potential proposes how the ions follow a strain or a field, and directions in which it slides are pinned. That can leave one cell's modulus a fifth too high. The moduli are Voigt's averages, an upper bound. Neighbours are counted within 1.32 times the cation's usual distance to its three nearest anions, and their means are over the cations. The mean bond length averages each kind of bond's median. The formation energy is from the elements' crystals and molecules, whose runs had their own cutoff and k-meshes, with no correction. The electrons' responses are plain r²SCAN's. The spectrum is of independent electrons on a finer mesh, with the empty bands raised by HSE06's shift. Tauc's line is fitted where α is 30,000 to 200,000 per cm, and no gap is given where it ends well below the cells' lowest transitions. The index is at 633 nm, from ε∞ in a finite field, with that spectrum's dispersion.", "check_against_measurements": {"summary": "Against measurements on dense films and bulk glasses of oxides and oxynitrides, this method's mean error, and its root-mean-square error in a change, were: density 1% low and 5% (45 cases); Young's modulus 18% low and 21% (29 cases); index 1% high and 3% (34 cases); dielectric constant κ 3% low and 37% (76 cases); Tauc gap 13% low and 23% (31 cases, and 1 with no value). Over amorphous materials of all sorts, they were 1% high and 2% for 50 bond lengths, and 1% high and 13% for 53 coordination numbers. No formation energy or thermal conductivity was compared.", "properties": {"density": {"bar": "met", "least_change_taken_as_resolved": "12%"}, "Young's modulus": {"bar": "missed, with an error in a change of 21% (23% among films), against a bar of 11% and 64% for predicting no change", "least_change_taken_as_resolved": "26%"}, "refractive index": {"bar": "missed, with an error in a change of 4.1% among films, against a bar of 3.5% and 19% for predicting no change", "least_change_taken_as_resolved": "7%"}, "dielectric constant κ": {"bar": "missed, with an error in a change of 37% (45% among films), against a bar of 15% and 90% for predicting no change", "least_change_taken_as_resolved": "57%"}, "Tauc gap": {"bar": "missed, with an error in a change of 23%, against a bar of 9% and 39% for predicting no change", "least_change_taken_as_resolved": "26%"}, "mean bond length": {"bar": "missed, with an error in a change of 2.7% among films, against a bar of 2% and 22% for predicting no change", "least_change_taken_as_resolved": "4%"}, "mean coordination number": {"bar": "missed, with an error in a change of 13% (15% among films), against a bar of 10% and 69% for predicting no change", "least_change_taken_as_resolved": "17%"}}}, "atoms_in_the_cell": {"Al": 22, "Hf": 12, "Mg": 5, "O": 62}, "density_g_per_cm3": 5.612, "youngs_modulus_gpa": 161.522, "mean_coordination": 5.256, "mean_bond_length_angstrom": 1.963, "formation_energy_ev_per_atom": -3.366, "static_dielectric_constant": 12.354, "refractive_index": 1.832, "tauc_gap_ev": 5.764, "bulk_modulus_gpa": 127.977, "shear_modulus_gpa": 62.622, "electronic_dielectric_constant": 3.285, "hse06_gap_between_levels_at_gamma_ev": 5.514, "failures": [], "structure_from_the_learned_potential": {"cubic_cell_side_angstrom": 10.447, "positions_angstrom": {"Al": [[6.257, 2.324, 7.748], [0.549, 1.248, 5.925], [9.311, 1.701, 8.733], [1.248, 5.885, 10.429], [9.517, 9.56, 6.875], [4.877, 6.938, 4.168], [3.587, 2.576, 2.577], [2.674, 7.066, 1.854], [3.485, 2.807, 6.816], [8.371, 3.112, 2.12], [4.286, 9.575, 8.011], [1.983, 8.78, 5.799], [8.643, 3.189, 6.427], [9.343, 8.951, 3.546], [6.718, 0.327, 2.348], [1.187, 2.623, 0.772], [6.687, 7.794, 2.406], [4.24, 9.43, 0.757], [4.352, 0.239, 4.668], [9.541, 7.998, 9.674], [7.285, 4.022, 9.592], [6.59, 5.013, 1.948]], "Hf": [[6.127, 6.925, 10.005], [3.928, 4.347, 10.075], [6.965, 9.909, 9.226], [5.982, 2.764, 4.773], [1.262, 3.621, 8.197], [0.402, 3.166, 3.613], [2.984, 6.438, 7.305], [0.467, 6.518, 4.157], [9.802, 0.457, 1.049], [1.791, 10.238, 3.016], [6.125, 5.528, 6.938], [6.781, 9.071, 5.663]], "Mg": [[10.074, 6.199, 7.461], [3.152, 4.92, 4.645], [9.351, 6.088, 1.584], [8.104, 5.847, 4.493], [4.546, 1.49, 9.954]], "O": [[7.688, 9.27, 2.528], [8.0, 2.881, 8.38], [5.436, 5.233, 0.626], [4.253, 1.715, 5.651], [4.631, 5.841, 8.492], [5.61, 0.792, 8.388], [0.731, 9.899, 6.205], [10.171, 9.119, 0.361], [1.321, 1.404, 4.277], [5.485, 8.46, 8.783], [1.003, 6.349, 1.846], [3.427, 6.484, 3.321], [7.996, 1.396, 1.909], [9.886, 8.148, 7.954], [9.08, 7.206, 3.254], [7.203, 1.971, 6.238], [9.991, 6.337, 10.119], [6.056, 0.764, 3.985], [2.994, 6.296, 0.259], [1.748, 2.13, 6.895], [1.383, 0.861, 1.173], [9.655, 6.257, 5.598], [1.461, 5.814, 8.478], [0.803, 8.511, 3.869], [5.674, 0.155, 0.87], [5.752, 3.217, 9.333], [1.794, 7.001, 5.743], [7.71, 9.644, 7.434], [7.216, 5.569, 8.709], [9.753, 2.515, 5.223], [10.1, 10.396, 2.903], [6.816, 3.525, 3.006], [7.77, 8.174, 9.837], [6.913, 7.137, 6.048], [9.235, 4.529, 3.1], [3.656, 0.858, 2.988], [0.288, 2.257, 9.552], [4.319, 3.592, 3.828], [1.711, 4.117, 10.296], [2.994, 8.503, 7.355], [7.425, 6.555, 1.277], [3.009, 9.548, 4.626], [6.289, 6.144, 3.376], [1.983, 3.192, 2.3], [1.297, 4.704, 4.357], [2.864, 8.842, 1.737], [5.35, 8.033, 1.13], [5.274, 3.579, 6.764], [4.492, 6.176, 5.737], [5.034, 9.776, 6.293], [7.874, 4.119, 0.757], [7.436, 4.425, 5.743], [3.341, 2.911, 8.657], [10.066, 2.648, 1.662], [5.675, 8.484, 3.924], [8.481, 0.637, 9.826], [8.749, 9.342, 5.183], [2.719, 4.451, 6.648], [9.953, 4.101, 7.399], [9.679, 0.946, 7.248], [3.682, 10.115, 9.656], [4.079, 2.808, 0.9]]}}, "structure_relaxed_by_dft": {"cubic_cell_side_angstrom": 10.443, "positions_angstrom": {"Al": [[6.251, 2.327, 7.745], [0.539, 1.247, 5.916], [9.3, 1.708, 8.73], [1.25, 5.88, 10.422], [9.504, 9.562, 6.877], [4.874, 6.946, 4.174], [3.591, 2.574, 2.573], [2.677, 7.067, 1.851], [3.476, 2.805, 6.803], [8.371, 3.111, 2.114], [4.273, 9.554, 8.009], [1.966, 8.766, 5.783], [8.635, 3.175, 6.418], [9.339, 8.952, 3.546], [6.726, 0.325, 2.35], [1.201, 2.624, 0.77], [6.682, 7.794, 2.411], [4.242, 9.427, 0.757], [4.356, 0.233, 4.674], [9.539, 7.998, 9.669], [7.28, 4.023, 9.589], [6.592, 5.013, 1.953]], "Hf": [[6.135, 6.926, 10.003], [3.939, 4.354, 10.063], [6.942, 9.918, 9.249], [5.981, 2.759, 4.771], [1.262, 3.618, 8.196], [0.398, 3.164, 3.604], [2.982, 6.434, 7.302], [0.471, 6.508, 4.158], [9.813, 0.464, 1.035], [1.798, 10.232, 3.016], [6.124, 5.526, 6.937], [6.786, 9.082, 5.676]], "Mg": [[10.058, 6.187, 7.46], [3.155, 4.92, 4.645], [9.347, 6.098, 1.585], [8.093, 5.859, 4.506], [4.508, 1.495, 9.93]], "O": [[7.694, 9.263, 2.524], [7.984, 2.88, 8.378], [5.441, 5.228, 0.631], [4.251, 1.72, 5.64], [4.623, 5.834, 8.49], [5.608, 0.802, 8.394], [0.723, 9.896, 6.202], [10.178, 9.109, 0.365], [1.315, 1.397, 4.268], [5.479, 8.448, 8.784], [1.004, 6.347, 1.848], [3.423, 6.491, 3.325], [8.008, 1.394, 1.915], [9.877, 8.142, 7.947], [9.079, 7.205, 3.257], [7.194, 1.967, 6.237], [9.992, 6.338, 10.117], [6.061, 0.757, 3.989], [2.997, 6.295, 0.257], [1.741, 2.136, 6.875], [1.4, 0.863, 1.166], [9.65, 6.241, 5.599], [1.457, 5.797, 8.474], [0.812, 8.513, 3.89], [5.691, 0.143, 0.86], [5.738, 3.236, 9.324], [1.794, 6.984, 5.738], [7.705, 9.649, 7.445], [7.217, 5.57, 8.705], [9.741, 2.511, 5.206], [10.109, 10.378, 2.885], [6.814, 3.523, 3.004], [7.771, 8.18, 9.834], [6.915, 7.137, 6.041], [9.227, 4.532, 3.097], [3.663, 0.856, 2.988], [0.29, 2.248, 9.552], [4.32, 3.594, 3.826], [1.712, 4.115, 10.294], [2.983, 8.494, 7.343], [7.426, 6.556, 1.281], [3.015, 9.538, 4.627], [6.28, 6.144, 3.379], [1.987, 3.188, 2.302], [1.303, 4.697, 4.352], [2.864, 8.84, 1.737], [5.346, 8.028, 1.136], [5.269, 3.584, 6.759], [4.495, 6.176, 5.74], [5.029, 9.778, 6.305], [7.871, 4.117, 0.755], [7.428, 4.423, 5.742], [3.33, 2.904, 8.649], [10.07, 2.653, 1.655], [5.677, 8.487, 3.928], [8.477, 0.635, 9.822], [8.749, 9.341, 5.184], [2.72, 4.455, 6.641], [9.941, 4.079, 7.4], [9.665, 0.959, 7.239], [3.682, 10.103, 9.652], [4.073, 2.803, 0.892]]}}, "run_times": ["melt and quench on the learned potential PET-MAD-S 1.6 (with VASP's single points, to correct its pressure), 6 runs (96 to 101 atoms): 4,466 to 6,613 s each on 4 vCPUs (AMD EPYC, Intel Xeon).", "r²SCAN+rVV10 relaxation in VASP, 6 runs (96 to 101 atoms): 215 to 452 s each on 16 vCPUs (AMD EPYC, Intel Xeon).", "r²SCAN response to a field in VASP, 4 runs (96 to 101 atoms): 605 to 1,714 s each on 16 vCPUs (AMD EPYC, Intel Xeon).", "r²SCAN+rVV10 force constants in VASP, 4 runs (96 to 101 atoms): 417 to 769 s each on 16 vCPUs (AMD EPYC).", "r²SCAN+rVV10 elastic constants in VASP, 6 runs (96 to 101 atoms): 660 to 1,161 s each on 16 vCPUs (AMD EPYC).", "HSE06 levels in VASP, 4 runs (96 to 101 atoms): 131 to 203 s each on 16 vCPUs (AMD EPYC).", "r²SCAN optical spectrum in VASP, 4 runs (96 to 101 atoms): 441 to 584 s each on 16 vCPUs (AMD EPYC, Intel Xeon)."]}